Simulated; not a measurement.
{"formula": "Y3Al5O12", "space_group": "Ia-3d", "property": "sound speeds, the Debye temperature, and rough estimates of the thermal conductivity", "method": {"name": "Christoffel's equation for sound, starting from the crystal as relaxed in LDA", "program": "dft", "run_in": "LDA", "by_quantity": ["Debye temperature, longitudinal speed of sound, transverse speed of sound: LDA, from the elastic constants"], "in_general": "The elastic constants, from strained cells in the ground state's own method, give the speeds and the Debye temperature. Cahill's model gives the conductivity of a glass, and Slack's formula a rough one for the crystal, with no scattering calculated and the anharmonicity guessed from Poisson's ratio. In our test on 51 measured crystals, with r²SCAN's elastic constants, Slack's was typically off by a factor of 2.6, either way. The ground state's own program gives the stresses. Our own scripts fit the elastic constants to them, and apply the published formulas."}, "values": {"longitudinal_sound_speed_of_a_polycrystal_in_km/s": 8.55, "shear_sound_speed_of_a_polycrystal_in_km/s": 4.88, "Debye_mean_of_the_sound_speeds_in_km/s": 5.42, "highest_sound_speed_in_any_direction_in_km/s": 8.55, "lowest_sound_speed_in_any_direction_in_km/s": 4.88, "acoustic_impedance_of_a_polycrystal_in_MRayl": 40.2, "Debye_temperature_from_the_elastic_constants_in_K": 738, "least_lattice_thermal_conductivity_at_300_K_by_Cahill's_model_in_W/(m_K)": 1.52, "lattice_thermal_conductivity_at_300_K_by_Slack's_formula_in_W/(m_K)": 6.3}, "structure": {"cell": {"a": 11.879}, "sites": [["Y", "24c", 0.125, 0, 0.25], ["Al", "16a", 0, 0, 0], ["Al", "24d", 0.375, 0, 0.25], ["O", "96h", 0.0304, 0.0516, 0.6488]], "relaxed_in": "LDA", "starting_structure": "a measured one from the Crystallography Open Database"}, "notes_on_the_results": {"notes": ["Sound, from the elastic constants by the DFT code's LDA: in a polycrystal 8.55 km/s lengthwise and 4.88 in shear, from a bulk modulus of 194 GPa, a shear modulus of 112 GPa and a density of 4.70 g/cm³. Its acoustic impedance is 40.2 MRayl.", "The three waves' speeds in km/s are 8.55, 4.88 and 4.88 along a. Over all directions they range from 4.88 to 8.55.", "Debye temperature: 738 K, from a mean speed of 5.42 km/s, which is over the single crystal's directions and weights the slowest waves most.", "Cahill's model gives 1.52 W/(m K) at 300 K for the conductivity that its lattice would have as a glass, which is roughly the least that it could have.", "Slack's formula gives 6.3 W/(m K) at 300 K, for 80 atoms in the primitive cell and a Grüneisen parameter of 1.54, which is only guessed from Poisson's ratio, 0.26. No scattering of phonons was calculated."]}, "run_times": {"this_calculation": ["LDA relaxation in a fixed cell for the elastic constants, 2 runs (80 atoms, 3×3×3 k-mesh, 5 steps): 23 to 57 s each on 16 vCPUs (AMD EPYC)."]}}